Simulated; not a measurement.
{"formula": "MoSe2", "space_group": "P6_3/mmc", "property": "the elastic constants, and the bulk, shear and Young's moduli, in a hybrid", "method": {"name": "small strains in a hybrid, starting from the crystal as relaxed in B3LYP", "program": "dft", "run_in": "B3LYP", "as_run": ["The DFT code strained the relaxed crystal in B3LYP. Its stresses are corrected for a coarse k-mesh by runs of r²SCAN."], "by_quantity": ["elastic constant C₁₁, elastic constant C₁₂, elastic constant C₁₃, elastic constant C₃₃, elastic constant C₄₄, elastic constant C₆₆: B3LYP; from a calculation that gave no moduli"], "in_general": "The crystal is strained slightly along each independent direction, in the hybrid that relaxed it and its own magnetic order. Each cell's atoms are relaxed on a coarse k-mesh, and r²SCAN's change of stress on a fine one corrects for that, except in a magnetic or correlated insulator, or where a strain nearly closes r²SCAN's gap. The moduli are Hill's means at 0 K. The DFT code relaxes the crystal and each strained cell's atoms, and gives the stresses. Our own scripts combine them and fit the constants."}, "notes": ["The DFT code strained the relaxed crystal in B3LYP. Its stresses are corrected for a coarse k-mesh by runs of r²SCAN."], "caution": "Some of these results are doubtful; see the notes after them.", "values": {"bulk_modulus_in_GPa": null, "shear_modulus_in_GPa": null, "Young's_modulus_in_GPa": null}, "structure": {"cell": {"a": 3.36, "c": 19.748}, "sites": [["Mo", "2c", "1/3", "2/3", 0.25], ["Se", "4f", "1/3", "2/3", 0.6663]], "relaxed_in": "B3LYP", "starting_structure": "a calculated one from the Materials Project"}, "notes_on_the_results": {"notes": ["Elastic constants in GPa (atoms relaxed under strains of about 1%, x along a and y in the plane of a and b): C₁₁ = 112, C₁₂ = 30.0, C₁₃ = 0.2, C₃₃ = 0.7, C₄₄ = 0.0.", "No moduli are given, since the strain ε₄ costs too little to tell whether the crystal is mechanically stable."], "on_the_method": {"caveats": ["Its layers, chains or molecules are all but unbound in this functional, so its volume probably depends on where the relaxation stopped."]}}, "run_times": {"this_calculation": ["r²SCAN relaxation in a fixed cell for the elastic constants, 3 runs (6 atoms, 162 k-points): from 32 s (3 steps) to 41 s (4 steps) on 4 vCPUs (Intel Xeon), summing to 1.9 min.", "r²SCAN relaxation in a fixed cell for the elastic constants, 2 runs (6 atoms, 162 k-points): 13 s (4 steps) and 13 s (5 steps) on 16 vCPUs (AMD EPYC).", "B3LYP relaxation in a fixed cell for the elastic constants, 4 runs (6 atoms, 36 k-points): from 22 s (1 step) to 1.7 min (3 steps) on 16 vCPUs (AMD EPYC), summing to 4.5 min.", "r²SCAN single point for the elastic constants, 8 runs (6 atoms): from 4 s (36 k-points) to 16 s (162 k-points) on 4 vCPUs, summing to 61 s.", "Together these used 90 vCPU-minutes."]}}